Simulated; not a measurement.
{"formula": "Ba3Ca2Si2N6", "space_group": "C2/c", "property": "point defect", "of": {"defect": "C on N's site", "site": ["N", "8f", 0.2126, 0.0908, 0.4461]}, "method": {"name": "r²SCAN supercell at one k-point, searched from several starting structures in PBEsol, relaxed in VASP, given its energies by single points in our DFT code, corrected for its size, and set against HSE06's band edges", "program": "VASP 6.6.1 for the supercells' structures, with our DFT code for their energies, our DFT code for the band edges and the permittivity, and pydefect 0.10.1 for the correction", "known_error": "Twenty-four acceptors' levels were 0.26 eV from measured ones on average, and mostly too deep; formation energies were 0.5 eV off for Schottky and Frenkel pairs, nearly all in halides, and a like calculation of neutral oxygen vacancies was 0.8 eV off. All those tests but the oxygen vacancies' had VASP's energies for the supercells, and not our DFT code's. The cells weren't relaxed again in our DFT code, which would usually change the energies only slightly. A capture's relaxation and emission peak are more sensitive to that."}, "notes": ["N₂ is taken as no richer than at 1000 K and 1 bar, and all else is at 0 K.", "The remaining notes are on the crystal's structure and ground state.", "The gap in r²SCAN is typically 20 to 30% too narrow, by our tests."], "caution": "Some of these results are doubtful; see the notes after them.", "values": {"host_band_gap_eV": 2.63, "stable_charges": [1, 0, -1], "transition_levels": [{"charges": "+1/0", "above_valence_band_eV": null, "below_conduction_band_eV": null}, {"charges": "0/-1", "above_valence_band_eV": 1.3, "below_conduction_band_eV": 1.33}], "formation_energy_with_fermi_level_at_valence_band_top_eV": {"+1": null, "0": 1.81, "-1": 3.11}, "formation_energy_with_fermi_level_in_mid_gap_eV": 1.8, "growth_for_these_energies": {"favours_the_defect": "most", "chemical_potentials_from_elements_at_0_K_eV": {"C": -0.23, "N": -1.96}, "in_equilibrium_with": ["elemental Ba", "solid BaSiN₂ from the Materials Project", "solid Ca₅Si₂N₆ from the Materials Project", "solid Ba₂C₃ from our own calculations"]}, "unpaired_electrons": {"+1": null, "0": 1, "-1": 0}, "capture_of_a_carrier": {"charge_before": 0, "captures": "electron", "zero_phonon_line_eV": 1.33, "relaxation_energy_eV": 0.49, "mean_phonon_energy_meV": 67, "huang_rhys_factor": 7.3, "classical_barrier_to_nonradiative_capture_eV": 0.36, "emission_peak_if_radiative_eV": 0.84, "emission_width_at_300_K_eV": 0.46}}, "structure": {"cell": {"a": 10.06, "b": 6.833, "c": 13.288, "beta": 101.51}, "sites": [["Ba", "4e", 0, 0.0964, 0.25], ["Ba", "8f", 0.0599, 0.2373, 0.9923], ["Ca", "8f", 0.152, 0.4406, 0.7174], ["Si", "8f", 0.221, 0.3511, 0.4205], ["N", "8f", 0.0637, 0.4535, 0.3707], ["N", "8f", 0.1671, 0.1036, 0.6613], ["N", "8f", 0.2126, 0.0908, 0.4461]], "relaxed_in": "r²SCAN", "starting_structure": "a calculated one from the Materials Project"}, "ground_state": {"method": "r²SCAN", "program": "our DFT code", "energy_above_hull_meV_per_atom": 0, "magnetic_order": "none"}, "notes_on_the_results": {"notes": ["Charges from +1 to −1 were calculated, in a supercell of 78 atoms whose images lie 10.1 Å apart. There, at one mean-value k-point, away from Γ, VASP relaxed ten defect structures with PBEsol, and then, with r²SCAN, the best at each charge that the defect held. A relaxation stops, often at its first step in the second functional, once it is predicted to gain under 4 meV more in the first or 8 meV in the second, and that gain is counted. One that runs out of steps may have up to 50 meV left. The size correction (after Kumagai and Oba) uses a static permittivity of 16.4 to 19.9 by axis. Of three sites it is on the one that is lowest at a charge of −1, by 0.40 and 0.63 eV in PBEsol. Its other charges were started only there, and on another site its levels may differ.", "Aligned by the mean electrostatic potential, HSE06's valence-band top lies 0.53 eV below r²SCAN's, and its conduction-band bottom 0.14 eV above r²SCAN's, whose gap is 1.97 eV with the supercell's settings. Unless it is said below, a deep level stays put while those edges move, so its depth changes by that edge's shift.", "The formation energies and levels are from single points in our DFT code with r²SCAN, at the same k-point, on the structures that VASP relaxed: the perfect cell's and the defect's at charges of +1, 0 and −1, and also as the trapped hole distorts it. The elements' energies are our DFT code's too, as the chemical potentials are. The structures, the spins, the orbitals that decide which states count and the relaxation that follows a capture are VASP's. So are r²SCAN's own gap and band edges above.", "At a charge of −1, it has 2 Si at 1.89 Å and 1 Ca at 2.67 Å, where N had 2 Si at 1.81 Å and 1 Ca at 2.79 Å. At a charge of 0, with one unpaired electron and 53% of the atoms' spin on one C, it has 2 Si at 1.92 Å and 1 Ca at 2.71 Å, where N had 2 Si at 1.81 Å and 1 Ca at 2.79 Å. At a charge of +1, it has 2 Si at 1.92 Å and 1 Ca at 2.72 Å, where N had 2 Si at 1.81 Å and 1 Ca at 2.79 Å.", "At a charge of 0 the defect can capture an electron from the conduction-band bottom, which frees 1.33 eV. The atoms then move, by 1.8 amu^½ Å in mass-weighted distance, and give 0.49 eV to phonons, so the emission peaks at 0.84 eV. Of that relaxation, 0.21 eV is the correction for the cell's size, mostly for the ions' polarisation beyond it. The motion and its forces are only those within the cell. By the forces that set off that motion, the phonons' mean energy is 67 meV, and so the Huang–Rhys factor is 7.3. That makes the band 0.43 eV wide at half its height in the cold, and 0.46 eV at 300 K. The two states' parabolas cross 0.36 eV up, which is the classical barrier to capture without light. Any error in HSE06's gap passes into these energies. Stiff modes rule the phonons' mean energy, so the Huang–Rhys factor is a lower bound. In our tests in GaN, this method's emission peaks were 0.15 to 0.9 eV too low.", "The level (+1/0) lies inside r²SCAN's own valence band, and would leave the gap if it moved with that edge to HSE06's. Only the nearest neighbours are listed, so longer bonds may be left out. HSE06 often makes so wide a gap too narrow, by a few tenths of an eV or, in the widest, by over 2 eV, so levels may lie further from one edge or both than is given, and one just inside the true gap may be missed. The edges' error also passes into the formation energies of charged states, and of those with a shallow or localised carrier.", "With two or more holes, this defect may have a lower structure than the search found, since the atoms around it can then bond or move in more ways than were tried. So the values that this is likeliest to change aren't given, and the others are for the structures that were found."]}, "run_times": {"this_property": ["Our DFT code, r²SCAN single point (26 atoms, 24 k-points): 15 s on 4 vCPUs (AMD EPYC).", "Our DFT code, HSE06 single point with band energies (26 atoms, 30 k-points, bands at 2 k-points): 3.7 min on 16 vCPUs (AMD EPYC).", "Our DFT code, r²SCAN single point with band energies (26 atoms, 42 k-points, bands at 4 k-points): 9 s on 16 vCPUs (AMD EPYC).", "Our DFT code, r²SCAN DFPT Γ-point phonons, permittivity and Born charges with their ground state (26 atoms, 36 k-points, further k-points of its own for the field's response): 2.3 min on 16 vCPUs (AMD EPYC).", "pydefect, finite-size charge corrections, 19 runs: 2 to 4 s each on 4 vCPUs, summing to 53 s.", "Our DFT code, r²SCAN single point, 5 runs (78 atoms, 1 k-point): from 22 s (charged cell) to 65 s on 4 vCPUs (Intel Xeon), summing to 3.2 min.", "Our DFT code, r²SCAN single point with band energies (26 atoms, 42 k-points, bands at 13 k-points): 48 s on 4 vCPUs (Intel Xeon).", "Its runs, timed or not, include those on the perfect crystal, and any on an element, but not those behind its hull of competing phases."]}}